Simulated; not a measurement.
{"formula": "AgFeSi2O6", "space_group": "C2/c", "property": "electronic permittivity and Born charges", "method": {"name": "HSE06 perturbation theory, with the ions held, on the structure from r²SCAN+U (U = 2.5 eV on Fe), in its magnetic order", "program": "dft", "known_error": "In our tests of HSE06 on 15 magnetic insulators, beside four in which it gave no value or didn't finish, the electronic permittivity was typically 6% from the measured one, and no crystal's mean error was much over 10%, except in two compounds of Eu, whose values were 20 and 51% too high."}, "notes": ["The indices and the reflectance, at normal incidence, hold well below the gap and above the vibrations, and the polarisability is by Clausius and Mossotti's relation. A single permittivity is a mean over directions, and the single index and the reflectance follow from the mean electronic permittivity. The principal indices are listed lowest first, and the birefringence is their spread.", "Tensors have x along a and y in the plane of a and b, and a Born tensor is that of the atom at its site's listed position, with a row for each direction of the field. An element's sites are numbered in the structure's order.", "The structure's stability wasn't tested in HSE06.", "The remaining notes are on the crystal's structure and ground state.", "In our tests on oxides, the gap in r²SCAN with a U missed measured ones by 0.5 eV on average, and was about as often too wide as too narrow.", "r²SCAN+U can choose the wrong magnetic order, or give one to a crystal that really has none."], "structure": {"cell": {"a": 9.736, "b": 8.952, "c": 5.335, "beta": 106.89}, "sites": [["Ag", "4e", 0, 0.2037, 0.25], ["Fe", "4e", 0, 0.6055, 0.25], ["Si", "8f", 0.211, 0.0874, 0.7742], ["O", "8f", 0.1143, 0.429, 0.132], ["O", "8f", 0.1509, 0.0069, 0.9981], ["O", "8f", 0.1456, 0.2527, 0.7164]], "relaxed_in": "r²SCAN+U (U = 2.5 eV on Fe)", "starting_structure": "a calculated one from the Open Quantum Materials Database"}, "values": {"electronic_permittivity": 3.56, "refractive_index": 1.89, "principal_refractive_indices": [1.864, 1.897, 1.901], "birefringence": 0.036, "reflectance_below_the_gap": 0.094, "electronic_polarisability_Å3_per_formula_unit": 12.2, "electronic_permittivity_tensor": [[3.54, 0, 0.06], [0, 3.61, 0], [0.06, 0, 3.53]], "born_charges_e": [{"site": "Ag", "mean": 1.35, "tensor": [[1.17, 0, 0.07], [0, 1.5, 0], [0.1, 0, 1.39]]}, {"site": "Fe", "mean": 3.7, "tensor": [[3.7, 0, -0.03], [0, 3.85, 0], [-0.13, 0, 3.56]]}, {"site": "Si", "mean": 3.66, "tensor": [[3.75, -0.66, 0.21], [-0.16, 3.63, -0.25], [0.25, -0.15, 3.62]]}, {"site": "O1", "mean": -2.1, "tensor": [[-2.43, 0.31, -0.33], [0.3, -1.79, -0.24], [-0.27, -0.15, -2.08]]}, {"site": "O2", "mean": -1.99, "tensor": [[-1.66, -0.29, 0.23], [-0.29, -1.9, 0.64], [0.18, 0.61, -2.41]]}, {"site": "O3", "mean": -2.1, "tensor": [[-2.09, 1.09, -0.13], [0.96, -2.61, 0.07], [-0.15, 0.08, -1.61]]}]}, "ground_state": {"method": "r²SCAN+U", "program": "dft", "energy_above_hull_meV_per_atom": 32, "magnetic_order": "antiferromagnetic"}, "run_times": {"this_property": ["HSE06 single point (40 atoms, 12 k-points, spin-polarised): 89 s on 16 vCPUs (Intel Xeon).", "HSE06 DFPT permittivity and Born charges with their ground state (40 atoms, 12 k-points, further k-points of its own for the field's response, spin-polarised): 8.4 min on 32 vCPUs (Intel Xeon).", "Together these used 4.9 vCPU-hours."]}}